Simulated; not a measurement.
{"formula": "CaIr2Ge2", "space_group": "P4/nmm", "property": "Mössbauer parameters", "of": {"nucleus": "193Ir"}, "method": {"name": "r²SCAN", "program": "dft", "known_error": "These runs use's own PAW data, which differ from the ground state's."}, "notes": ["Spin–orbit coupling is left out, which can move the gradients at and beside Ir. In our tests it moved some heavy elements' by next to nothing, and Bi's in Bi₂Se₃ by over half."], "caution": "The crystal's structure or ground state is in some doubt; see the notes after the results.", "values": {"sites": {"Ir1": {"isomer_shift_mm_per_s": -0.46, "quadrupole_splitting_mm_per_s": 2.29, "Vzz_1e21_V_per_m2": 14.8, "asymmetry": 0, "Vzz_axis": "along c"}, "Ir2": {"isomer_shift_mm_per_s": 0.92, "quadrupole_splitting_mm_per_s": -2.1, "Vzz_1e21_V_per_m2": -13.6, "asymmetry": 0, "Vzz_axis": "along c (towards a neighbouring Ge)"}}, "mean_isomer_shift_mm_per_s": 0.23}, "structure": {"origin_choice": 2, "cell": {"a": 4.202, "c": 10.18}, "sites": [["Ca", "2c", 0.25, 0.25, 0.2479], ["Ir", "2a", 0.75, 0.25, 0], ["Ir", "2c", 0.25, 0.25, 0.6289], ["Ge", "2b", 0.75, 0.25, 0.5], ["Ge", "2c", 0.25, 0.25, 0.871]], "relaxed_in": "r²SCAN", "starting_structure": "a calculated one from the Alexandria database"}, "ground_state": {"method": "r²SCAN", "program": "dft", "energy_above_hull_meV_per_atom": 41, "magnetic_order": "none"}, "notes_on_the_results": {"notes": ["The parameters are for atoms at rest. Velocities are for the γ ray of 73 keV. The splitting has the sign of eQVzz, for the ground level's tabulated quadrupole moment Q of +751 mb (Stone, IAEA, INDC(NDS)-0833, 2021). A site's number counts its element's sites in the structure's order.", "By Löwdin's projections in the DFT code, Ir1's d orbitals hold 8.13 electrons, and dxy + dx²−y² − (dxz + dyz)/2 − dz² is −0.25, with z along the axis of Vzz; Ir2's d orbitals hold 8.18 electrons, and dxy + dx²−y² − (dxz + dyz)/2 − dz² is +0.02, with z along the axis of Vzz. These counts move charge from anions to cations, so they compare only between sites with like neighbours, and to about 0.03 electron. A positive imbalance makes Vzz more positive, but uneven p orbitals, which aren't counted, often outweigh it.", "The isomer shift is against Ir metal, from the density at the nucleus by a straight line that is fitted to the measured shifts of 7 sites. So few sites make the known error itself unsure, and five of them are complex ions, which we calculated in salts of our own choice.", "The remaining notes are on the crystal's structure and ground state.", "The crystal lies 41 meV per atom above another structure of this formula, one from the Materials Project in space group I4/mmm."]}, "run_times": {"this_property": ["r²SCAN single point with electric field gradients (10 atoms, 2,250 k-points): 2.5 min on 4 vCPUs (Intel Xeon).", "r²SCAN single point with electric field gradients on a coarser k-mesh as a check (10 atoms, 1,024 k-points): 32 s on 4 vCPUs (Intel Xeon).", "r²SCAN single point (10 atoms, 486 k-points): 42 s on 4 vCPUs (Intel Xeon).", "Together these used 15 vCPU-minutes."]}}